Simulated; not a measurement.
{"formula": "AgAlSe2", "space_group": "R-3m", "property": "band gap under pressure", "method": {"name": "r²SCAN, from cells of slightly less and more volume with the shape and atoms relaxed, at 0 K", "program": "dft", "known_error": "In our tests of r²SCAN on nine mostly stiff crystals without moments, the gap's dE/d ln V was on average 1.0 eV from the measured one and its dE/dP 7 meV per GPa, though a soft crystal's error per GPa can be many times that."}, "notes": ["The remaining notes are on the crystal's structure and ground state.", "r²SCAN puts Cu's and Ag's filled d levels too high, so such a compound's gap is typically 0.6 to 1.1 eV too narrow, and can close."], "caution": "Some of these results are doubtful; see the notes after them.", "values": {"gap_slope_with_pressure_meV_per_GPa": 1.8, "gap_slope_with_log_volume_eV": -0.1, "least_direct_gap_slope_with_log_volume_eV": null, "hydrostatic_bulk_modulus_GPa": 57.7}, "structure": {"cell": {"a": 3.737, "c": 22.996}, "sites": [["Ag", "3a", 0, 0, 0], ["Al", "3b", 0, 0, 0.5], ["Se", "6c", 0, 0, 0.1075]], "relaxed_in": "r²SCAN", "starting_structure": "a calculated one from the Alexandria database"}, "ground_state": {"method": "r²SCAN", "program": "dft", "energy_above_hull_meV_per_atom": 104, "band_gap_eV": 1.35, "magnetic_order": "none"}, "notes_on_the_results": {"notes": ["With 2% less and more volume (steps of 0.02 in ln V), and the shape and atoms relaxed, the pressure changes by +1.20 and −1.11 GPa, which is a bulk modulus of 57.7 GPa. Each 1% of volume changes a by 0.43% and c by 0.14%.", "The r²SCAN gap changes by −2 meV when squeezed and by −6 meV when stretched, so dE/d ln V is −0.10 eV and dE/dP is 1.8 meV per GPa. The two sides differ, so that slope is rough.", "The least direct gap changes by −7 meV when squeezed and by −1 meV when stretched. Those make no single slope. The squeezed side alone gives a dE/d ln V of 0.36 eV and the stretched side −0.06, and neither counts as a result.", "A slope of under 1 eV in the volume is within the method's error, so even its sign is unsure.", "The remaining notes are on the crystal's structure and ground state.", "The crystal lies 104 meV per atom above another structure of this formula, a measured one (COD 1509160) in space group I-42d."]}, "run_times": {"this_property": ["r²SCAN relaxation in a fixed cell, 5 runs (4 atoms, 400 k-points): from 6 s (1 step) to 10 s (3 steps) on 4 vCPUs (AMD EPYC), summing to 40 s.", "r²SCAN single point with band energies, 3 runs (4 atoms, 100 k-points, bands at 49 k-points): 4 s each on 4 vCPUs (AMD EPYC), summing to 12 s.", "Together these used 3.5 vCPU-minutes."]}}